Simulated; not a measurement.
{"formula": "BN", "crystal": "cubic BN", "space_group": "F-43m", "property": "how much a point defect lowers the lattice thermal conductivity", "of": {"defect": "C between the atoms", "charge": -1, "unpaired_electrons": 1, "masses_amu": {"C": 12.0}, "1e20_per_cm3_as_percent_of_the_atoms": 0.059}, "series": ["Defects between the atoms in cubic BN, at a charge of −1, as scatterers of heat", "C between the atoms in cubic BN, at each charge, as a scatterer of heat", "C between the atoms in different crystals, at a charge of −1, as a scatterer of heat"], "method": {"programs": "VASP 6.6.1 for the forces, phono3py 4.13 for three-phonon scattering and the Boltzmann equation, FourPhonon 1.3 for four-phonon scattering, and our own scripts for the sum over the three lowest branches, isotope scattering (by Tamura's formula), relaxations, force constants and T-matrix", "steps": ["The defect's spin and starting structure were taken from a separate search of ours in VASP, among several structures. ", "It was relaxed in r²SCAN in supercells of 64 and 216 sites, and from r²SCAN's structure in HSE06 and in PBEsol in 64, each at that method's own lattice constants, in a uniform background charge, with its spin held. Since one k-point can distort a defect in the small supercell, r²SCAN relaxed it there with 4 symmetric ones, and the force that one alone then leaves was taken out of the other two methods' relaxations. Its distances and stretching constants are given for the large supercell in r²SCAN, and for the small one in the other two. ", "In each of those, force constants were calculated for the guest and its first neighbours, and for any far-moved or spin-bearing atoms and their neighbours, by moves of ±0.02 Å, with symmetry used for equivalent atoms. In r²SCAN's small supercell that was done for the nearest 16 atoms, out to about the second neighbours, and every method takes the outer ones' part from there. HSE06 and PBEsol take the change from the small supercell to the large one from r²SCAN. Further out, to about 7 Å, the change in the force constants comes from the defect's strain and the pure crystal's third-order constants.", "Each phonon's rate of scattering is the T-matrix's, which holds to all orders for one defect in an endless crystal (after Mingo and others, 2010). It's averaged over the defect's orientations, multiplied by the concentration, and added to the phonon's other rates. A rate that is given for a frequency is a weighted mean over the phonons within about 12% of it, each scaled to it as the fourth power (or within about 20% and as the square, for the pure crystal's). So near a sharp resonance it can be far from the rate at that very frequency. Mass and bonds interfere, so their separate parts don't add up to the whole. A resonance here is a frequency at which one scattering channel's phase shift rises through an odd multiple of π/2, where that channel scatters as strongly as it can. It may be sharp or very broad, and is counted only if the shift goes on by at least 0.1π before it falls back. The shifts are found with the crystal's spectrum smoothed over about 0.2% of its highest frequency, so a resonance that needs a sharper feature of that spectrum, such as a flat band's edge, isn't counted. In 200 tests on coarser grids of frequencies and wavevectors, 96% gave the same result within 3%. In the others the lowest resonance moved by up to 60%, or was found on only one grid.", "The pure crystal was relaxed in each method, at 0 K and with no thermal expansion. HSE06's was relaxed in r²SCAN with the hybrid's change in the forces and stress added, as found in a supercell of 64 atoms.", "Its harmonic force constants come from moving each atom by ±0.02 Å, in r²SCAN in a supercell of 216 atoms. HSE06's and PBEsol's are those, plus the method's own difference from r²SCAN in 64 atoms. Each supercell has one k-point, away from Γ, and a cutoff of 420 eV. The dipoles' long-range part has VASP's Born charges in PBEsol, and the electronic permittivity in r²SCAN from our DFT code. It's multiplied by 0.97 in HSE06 and 0.83 in PBEsol, as fitted to their distant force constants.", "Its third- and fourth-order constants were fitted to the forces in small, randomly shaken supercells, in r²SCAN and in PBEsol. HSE06 has no fit of its own. It takes r²SCAN's, with the third order multiplied by 1.06, the ratio of the two methods' cubic forces in one shaken supercell.", "The conductivity is the lattice's alone, with three-phonon, four-phonon and natural isotope scattering, and is a mean over directions unless one is named. Relaxation times were summed over a mesh of 29,791 wavevectors, except in the three lowest branches, which our own script summed over 6,000 distinct ones that crowd towards Γ. There the three- and four-phonon rates are interpolated, with the three-phonon ones near Γ calculated on meshes two and four times as fine. For longer waves than were calculated, both are taken to fall as the square of the frequency. What the full solution of the Boltzmann equation adds to the relaxation times' result was taken from a mesh of 9,261 wavevectors, and the tunnelling between branches was added."], "known_error": "This method missed our pass mark against measurements at 300 K. For 11 impurities that give few free carriers, r²SCAN's added thermal resistivity is typically off by a factor of 1.6, either way, where the mark was 1.5. The worst three are off by 2.5 to 3, and the conductivity itself typically by 22%. Of 21 pairs of their samples that differ clearly, 15 are in the right order. A twelfth impurity gave no result. No interstitial is in that check. It's much worse for dopants that give free carriers. For five in Si, 3C-SiC and GaN, the measured added resistivity is typically four times r²SCAN's, and can be far more, probably because the carriers' own scattering is left out. So these values aren't those of a crystal with that many free carriers. The change in the force constants is cut off beyond the nearest atoms, in every method alike. Against r²SCAN's own forces for a frozen sound wave, on ten dopants, that put the bonds' part of the scattering off by about 10% in the middle of the acoustic band, and by a typical factor of 1.5 (2.7 at worst) at the lowest frequencies tested, either way. Against published calculations of 12 defects, r²SCAN's added resistivity is within 40% for nine. For three shallow dopants it's about two to four times smaller than theirs, which we haven't explained."}, "structure": {"host": {"sites_in_r²SCAN": [["B", "4a", 0.0, 0.0, 0.0], ["N", "4c", 0.25, 0.25, 0.25]], "starting_structure": "a measured one from the Crystallography Open Database"}, "the_guest's_place_in_r²SCAN_as_fractions_of_the_cell": [0.25, 0.75, 0.922], "nearby_atoms_in_r²SCAN_in_Å_from_the_guest_with_x_along_a_and_y_in_the_plane_of_a_and_b": [["C", 0.0, 0.0, 0.0], ["N", 0.0, 0.0, -1.31], ["B", -0.96, 0.96, 0.51], ["B", 0.96, -0.96, 0.51], ["B", -0.93, -0.93, -1.75], ["B", 0.93, 0.93, -1.75], ["N", -0.01, 1.89, 1.3], ["N", -1.89, 0.0, 1.3], ["N", 1.89, -0.01, 1.3], ["N", 0.0, -1.89, 1.3], ["B", 0.92, 0.92, 2.14], ["B", -0.92, -0.92, 2.14], ["N", 1.78, 1.78, -0.64], ["N", -1.79, 1.79, -0.6], ["N", -1.78, -1.78, -0.64], ["N", 1.79, -1.79, -0.6]]}, "notes": {"on all the methods": ["These values are for this defect alone, spread at random, with no clusters or precipitates. The higher concentrations may be far more than the crystal can dissolve.", "A charged defect comes with free carriers or with other defects that balance its charge, and their own scattering is left out, as is any heat that carriers conduct. For a shallow dopant, the free carriers can scatter more than the dopant does.", "The charge's pull on the ions is included only within the supercell. In 16 tests in r²SCAN, carrying it on to 11 Å by Coulomb's law typically raised the added resistivity by about 10% (from −4 to +21%), so it's probably a little low here, unless other charges screen that pull. The rates at the lowest frequencies typically rose by half, and at most nearly threefold, while some others fell. In 56 more tests it moved the lowest resonance by over 10% in about a tenth, and at most by a factor of two.", "Scattering by the defect's spin, or by its hopping between equivalent distortions, is left out.", "Spin–orbit coupling is left out.", "In r²SCAN, the added resistivity at 1e20 per cm³ changes by 1.6% without the finest mesh of wavevectors, by relaxation times, and by 0.88% if the second neighbours' own force constants come from the strain alone.", "In the small supercell, one k-point leaves a force of up to 0.18 eV/Å in r²SCAN on the structure that was relaxed with several. So the defect feels its periodic images strongly there, and the other methods' differences from r²SCAN are less sure.", "The pure crystal's own force constants and scattering rates were calculated once beforehand, in 86 core-hours, which the runs below leave out.", "VASP prints its BRMIX warning once in a charged cell's first, rough run, since that starts from neutral atoms' density. That one is harmless."]}, "run_times": ["r²SCAN relaxation in VASP, 2 runs (65 to 217 atoms): 334 to 1,026 s each on 32 vCPUs (AMD EPYC, Intel Xeon).", "r²SCAN relaxation in VASP (65 atoms): 60 s on 16 vCPUs (AMD EPYC).", "r²SCAN force constants in VASP (65 atoms): 1,167 s on 16 vCPUs (Intel Xeon).", "the change in the force constants, and the supercell's stability, 8 runs: 1 to 2 s each on 4 vCPUs (AMD EPYC, Intel Xeon).", "r²SCAN force constants in VASP, 4 runs (217 atoms): 820 to 1,828 s each on 32 vCPUs (AMD EPYC, Intel Xeon).", "the T-matrix, and the Boltzmann equation in phono3py, 3 runs: 242 to 258 s each on 16 vCPUs (Intel Xeon).", "the scattering's phase shifts, for any resonances, 3 runs: 58 to 96 s each on 16 vCPUs (AMD EPYC, Intel Xeon).", "HSE06 relaxation in VASP (65 atoms): 279 s on 16 vCPUs (Intel Xeon).", "HSE06 single point, with the orbitals' phases, in VASP (65 atoms): 171 s on 16 vCPUs (AMD EPYC).", "HSE06 force constants in VASP (65 atoms): 1,340 s on 16 vCPUs (Intel Xeon).", "PBEsol relaxation in VASP (65 atoms): 70 s on 16 vCPUs (Intel Xeon).", "PBEsol force constants in VASP (65 atoms): 596 s on 16 vCPUs (AMD EPYC)."]}